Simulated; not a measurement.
{"formula": "Mg3CdBr8", "space_group": "R-3m", "property": "relaxed structure and formation energy", "method": {"name": "r²SCAN+rVV10", "program": "dft", "known_error": "On layered crystals in our tests, it missed measured formation enthalpies by 0.08 eV per atom and volumes by 1.9% on average. Its competing phases and elements may have used any of our builds. Put on one zero, their energies agreed within 0.13 meV per atom in nine of ten, but about one magnetic run in fifty ended in another state."}, "notes": ["The hull is built from a list of measured and predicted phases of these elements, in the same method. Most of those were relaxed by a learned potential and then loosely by DFT, which in a few left the potential's cell as it was.", "A label such as Br1 counts that element's sites, in the structure's order.", "The formation energy is relative to hcp Mg, hcp Cd and solid Br₂.", "The gap of a halide in r²SCAN+rVV10 is typically 25 to 35% too narrow, by our tests."], "values": {"formation_energy_eV_per_atom": -1.539, "energy_above_hull_meV_per_atom": 5, "cohesive_energy_eV_per_atom": 3.09, "band_gap_eV": 3.81, "gap_is_direct": false, "least_direct_gap_eV": 3.84, "density_g_per_cm3": 4.19, "volume_Å3_per_atom": 27.2, "magnetic_order": "none", "dimensions_of_bonding": 2, "is_polar": false, "nearest_neighbours_Å": {"Mg–Br": 2.68, "Cd–Br": 2.76}, "neighbours": {"Mg": "6 Br (4 at 2.68 and 2 at 2.69 Å) [MgBr₆ octahedron]", "Cd": "6 Br at 2.76 Å [CdBr₆ octahedron]", "Br1": "3 Mg at 2.69 Å", "Br2": "2 Mg at 2.68 Å and 1 Cd at 2.76 Å"}, "shortest_distances_of_other_pairs_Å": {"Mg–Mg": 3.87, "Mg–Cd": 3.87}, "lowest_mixture_of_other_formulas": [{"formula": "MgBr2", "space_group": "P-3m1", "share_of_atoms": 0.75, "formation_energy_eV_per_atom": -1.71, "structure_is_from": "the Materials Project"}, {"formula": "CdBr2", "space_group": "P6_3mc", "share_of_atoms": 0.25, "formation_energy_eV_per_atom": -1.048, "structure_is_from": "the Materials Project"}], "energy_above_that_mixture_meV_per_atom": 5}, "structure": {"cell": {"a": 7.743, "c": 18.864}, "sites": [["Mg", "9d", 0.5, 0, 0.5], ["Cd", "3b", 0, 0, 0.5], ["Br", "6c", 0, 0, 0.246], ["Br", "18h", 0.1618, 0.8382, 0.0859]], "relaxed_in": "r²SCAN+rVV10", "before_relaxation": {"source": "a calculated one from the Alexandria database", "space_group": "C2/m", "cell": {"a": 13.616, "b": 7.857, "c": 8.388, "beta": 123.67}, "sites": [["Mg", "2a", 0, 0, 0], ["Mg", "4e", 0.25, 0.25, 0], ["Cd", "2b", 0, 0.5, 0], ["Br", "4i", 0.24, 0, 0.215], ["Br", "4i", 0.2528, 0, 0.7805], ["Br", "8j", 0.011, 0.2419, 0.7804]]}}, "notes_on_the_results": {"notes": ["DFT reaches this structure both by itself and after a learned potential has taken the relaxation's first steps. No distortion of lower symmetry was looked for, except any that an order of spins or orbitals brings, so the crystal may be unstable against one.", "The crystal's relaxation began in space group C2/m with 12 atoms in the primitive cell, and ended within 0.03 Å of the higher symmetry of space group R-3m.", "Through its 6 Br, Mg shares edges with 4 Mg and 2 Cd. Through its 6 Br, Cd shares edges with 6 Mg.", "The strongest bonds, judged by their lengths, form layers, and the shortest contact between those is Br–Br at 3.90 Å.", "No other structure of this formula was found to lie lower.", "No moments survive from a start with parallel spins.", "The band gap is indirect, from the zone-boundary point k = (0, 0.5, 1) to Γ. The least direct gap lies at Γ. Here k is in the reciprocal axes of the conventional cell."]}, "run_times": {"relaxation_and_ground_state": ["The learned potential PET-MAD, first guess at the structure, which DFT may not use (12 atoms): 12 s on 4 vCPUs (AMD EPYC).", "r²SCAN+rVV10 single point, 2 runs (12 atoms, 3×3×3 k-mesh, spin-polarised): 23 to 26 s each on 4 vCPUs (Intel Xeon).", "r²SCAN+rVV10 relaxation, 3 runs (12 atoms): from 5 s (24 k-points, 4 steps) to 7 s (5×5×5 k-mesh, 2 steps) on 16 vCPUs, summing to 18 s.", "r²SCAN+rVV10 relaxation (12 atoms, 16 k-points, 6 steps): 12 s on 4 vCPUs (AMD EPYC).", "r²SCAN+rVV10 single point with band energies (12 atoms, 3×3×3 k-mesh, bands at 40 k-points): 4 s on 16 vCPUs (AMD EPYC).", "r²SCAN+rVV10 single point with band energies (12 atoms, 3×3×3 k-mesh, bands at 20 k-points): 8 s on 4 vCPUs (AMD EPYC).", "Together these used 11 vCPU-minutes."]}}